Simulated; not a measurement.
{"formula": "SrPt2", "space_group": "Fd-3m", "property": "Raman spectrum", "method": {"name": "harmonic modes at Γ, from force constants by perturbation theory in r²SCAN", "program": "The DFT code, with our own scripts for the modes and their symmetries", "known_error": "In our tests on 8 metals, half of 23 measured Raman lines were met within 2.1%, but three were 13 to 15% off."}, "notes": ["The lines' areas aren't calculated.", "The k-points can move a metal's low modes far: in our tests a denser mesh raised one by half in one metal, and made a large imaginary one real in another.", "The values leave out spin–orbit coupling."], "caution": "Some of these results are doubtful; see the notes after them.", "values": {"lines_allowed_by_symmetry": 1, "strongest_line_cm-1": 150, "strongest_line_percent_of_area": null, "strongest_line_efficiency_1e-9_per_cm_per_sr": null, "total_efficiency_1e-9_per_cm_per_sr": null, "lines": [{"frequency_cm-1": 150, "symmetry": "T2g", "kinetic_energy_and_motion": "Sr 100%"}], "optical_modes_by_where_symmetry_allows_them": {"Raman": "T2g", "infrared": "2T1u", "neither Raman nor infrared": "A2u + Eu + T2u"}}, "structure": {"origin_choice": 2, "cell": {"a": 7.821}, "sites": [["Sr", "8a", 0.125, 0.125, 0.125], ["Pt", "16d", 0.5, 0.5, 0.5]], "relaxed_in": "r²SCAN", "starting_structure": "a calculated one from the Materials Project"}, "ground_state": {"method": "r²SCAN", "program": "dft", "energy_above_hull_meV_per_atom": 0, "magnetic_order": "none"}, "notes_on_the_results": {"notes": ["In r²SCAN the crystal has no gap, so any laser would be in resonance.", "A separate calculation of its harmonic spectrum, by frozen waves, found no imaginary mode at its own wavevectors."]}, "run_times": {"this_property": ["r²SCAN DFPT Γ-point phonons with their ground state (6 atoms, 9×9×9 k-mesh): 2.6 min on 16 vCPUs (AMD EPYC)."]}}